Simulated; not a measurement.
{"formula": "CuNi2TeO6", "space_group": "P1", "property": "refractive index and optical absorption", "method": {"name": "r²SCAN+U by independent particles, moved to HSE06's gap, without excitons, local fields, phonons or spin–orbit coupling", "program": "dft", "known_error": "We have no test on magnets, and in our tests on 54 other crystals with direct gaps over 1.2 eV, it missed the refractive index measured below the gap by 3% on average."}, "notes": ["The onsets share the error of HSE06's gap. In our tests on 44 magnetic insulators of 3d metals, HSE06 missed the measured gap, mostly an edge of absorption, by 0.7 eV on average, and was usually too wide.", "Coordinates of k are in the reciprocal axes of the conventional cell.", "The remaining notes are on the crystal's structure and ground state.", "r²SCAN binds monovalent Cu in oxides too weakly against divalent Cu and the metal, by about 0.1 eV for each Cu atom in our test against measurement. So it makes Cu₂O unstable against CuO and Cu, though the real one is stable.", "r²SCAN+U can choose the wrong magnetic order, or give one to a crystal that really has none."], "caution": "Some of these results are doubtful; see the notes after them.", "structure": {"cell": {"a": 5.018, "b": 5.156, "c": 5.375, "alpha": 63.18, "beta": 89.52, "gamma": 61.64}, "sites": [["Cu", "1a", 0, 0, 0], ["Ni", "1a", 0.2069, 0.5831, 0.6081], ["Ni", "1a", 0.7246, 0.5607, 0.1343], ["Te", "1a", 0.5148, 0.9733, 0.5324], ["O", "1a", 0.1352, 0.08, 0.3154], ["O", "1a", 0.3012, 0.0914, 0.8074], ["O", "1a", 0.4399, 0.4219, 0.3402], ["O", "1a", 0.5932, 0.5196, 0.794], ["O", "1a", 0.7918, 0.803, 0.3159], ["O", "1a", 0.9039, 0.7929, 0.811]], "relaxed_in": "r²SCAN+U (U = 2.4 eV on Ni)", "starting_structure": "a calculated one from the Alexandria database"}, "values": {"refractive_index_at_long_wavelengths": 2.08, "electronic_permittivity": 4.33, "refractive_index_at_589_nm": 2.16, "refractive_index_at_589_nm_by_polarisation": {"at 62° from b": 2.09, "at 6° from c": 2.17, "at 27° from a": 2.21}, "birefringence_at_long_wavelengths": 0.098, "birefringence_at_589_nm": 0.124, "abbe_number": 15, "onset_of_direct_absorption_at_1_per_μm_eV": 2.99, "onset_above_band_gap_eV": 0.05, "onset_of_direct_absorption_at_10_per_μm_eV": 3.21, "direct_absorption_at_589_nm_per_μm": 0, "efficiency_of_an_ideal_solar_cell_0.5_μm_thick_by_direct_absorption_percent": 4.0}, "ground_state": {"method": "r²SCAN+U", "program": "dft", "energy_above_hull_meV_per_atom": 31, "magnetic_order": "ferrimagnetic", "kind_of_order_is_decided_in_this_method": false}, "notes_on_the_results": {"notes": ["Every transition is moved up by 2.21 eV, which makes the least direct gap 2.99 eV, as in HSE06. The band gap in HSE06 is 2.95 eV, and without phonons nothing is absorbed between the two.", "The transition across r²SCAN+U's least direct gap, at a point near k = (0.28, 0.37, 0.52), is weak: its Kane energy 2|p|²/m is 0.03 eV, as a mean over polarisations. No transition at that point up to 3.0 eV higher has a mean Kane energy of 1 eV.", "The polarisations' onsets lie close together: their spread, from where one reaches 1 per μm to where all do, is 0.04 eV.", "Up to 10 eV, the mean ε₂, smoothed, has peaks of 1.3 at 3.2 eV, 2.1 at 3.9 eV and 3.5 at 6.7 eV.", "Sunlight (AM1.5G) offers 2.2 mA/cm² above the band gap of 2.95 eV, of which a film 500 nm thick on a mirror, with no reflection at its front, absorbs 1.7. With only the radiative loss of a perfect absorber with that gap, a film's efficiency would be 4.0%. That is as uncertain as the absorption near the edge.", "The shift exceeds the gap that it corrects, so the strength of the absorption near the edge is uncertain. Where that absorption is strong, the index is uncertain too, even at long wavelengths. In a magnet one shift for all transitions is crude, and those within an ion's own shell, which colour many such crystals, are missing. If p, d or f levels of Te form a band edge, spin–orbit coupling mixes them, which can brighten a weak or forbidden transition, though not one that parity forbids.", "The remaining notes are on the crystal's structure and ground state.", "The magnetic order is undecided, since the lowest states are too close to rank with confidence.", "The gap depends on the order: in r²SCAN+U and on the same k-points, another state, with opposed spins and no net moment, has a gap that is 0.12 eV wider.", "The crystal has moments on Cu, which has no U, and in our tests on such compounds the gap in r²SCAN+U was typically a third of HSE06's."]}, "run_times": {"this_property": ["HSE06 single point with band energies (10 atoms, 4×4×4 k-mesh, bands at 5 k-points, spin-polarised): 47 s on 16 vCPUs (AMD EPYC).", "r²SCAN+U single point with independent-particle optics, 2 runs (10 atoms, 384 k-points, spin-polarised): 95 s (1 k-point for the optics, 23 empty bands) and 8.5 min (36 empty bands) on 16 vCPUs (AMD EPYC).", "Together these used 2.9 vCPU-hours."]}}